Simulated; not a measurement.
{"formula": "NbPt3", "space_group": "P2_1/m", "property": "a structure, formation energy and energy above competing phases from up to four learned potentials", "method": {"name": "a look by learned potentials, starting from the crystal as relaxed in r²SCAN", "program": "UPET 0.3.1; MACE 0.3.16; ASE 3.30", "run_in": "the learned potential PET-MAD", "as_run": ["Learned potentials relaxed the crystal again, with its symmetry kept, so the structure and all values here come from their relaxations and not from DFT's. They give no moments and no gap. This is PET-MAD's structure."], "in_general": "Up to four learned potentials, and not DFT, relax the crystal, its elements and its likeliest competing phases: PET-MAD 1.6 and PET-OMATPES, which learned r²SCAN, and PET-OMat and MACE-MPA-0, which learned PBE. The first that suits it gives the values. None has dispersion or tells magnetic orders apart. For nine in ten dense, nonmagnetic crystals, volume was within 1% of r²SCAN's, and energy above competing phases within 25 meV per atom. ASE relaxes each structure, and our own scripts compare their energies. A gas is taken as a solid, with a fixed correction to r²SCAN's gas in the potentials that learned that functional."}, "notes": ["potential | learned from | space group | volume (Å³ per atom) | formation energy (eV per atom) | height above the lowest mixture (meV per atom) | height above the formula's lowest other listed structure (meV per atom)", "Fixed settings of the potentials' relaxations of a crystal and its competing phases, unless a run says otherwise: BFGS moves the atoms and the cell together, in steps of up to 0.15 Å, until the forces are under 0.003 eV/Å or ten energies in a row lie within 0.04 meV per atom. It stops after 300 steps, or fewer in a cell of over 20 atoms, and has then settled only if its energy moved by under 2 meV per atom in the last fifth of those steps."], "structure": {"cell": {"a": 4.897, "b": 5.568, "c": 9.343, "beta": 100.69}, "sites": [["Nb", "2e", 0.1199, 0.25, 0.3779], ["Nb", "2e", 0.287, 0.25, 0.8725], ["Pt", "2e", 0.7076, 0.25, 0.1283], ["Pt", "2e", 0.8919, 0.25, 0.6246], ["Pt", "4f", 0.2085, 0.0015, 0.1226], ["Pt", "4f", 0.381, 0.501, 0.6259]], "relaxed_in": "r²SCAN", "starting_structure": "a calculated one from the Materials Project"}, "values": {"volume_in_a_learned_potential_at_its_own_relaxed_structure_in_Å³_per_atom": 15.65, "formation_energy_in_a_learned_potential_at_its_own_relaxed_structures_in_eV_per_atom": -0.719, "energy_above_competing_phases_in_a_learned_potential_at_its_own_relaxed_structures_in_meV_per_atom": -53}, "notes_on_the_results": {"notes": ["Learned potentials relaxed the crystal again, with its symmetry kept, so the structure and all values here come from their relaxations and not from DFT's. They give no moments and no gap. This is PET-MAD's structure.", "Relaxed NbPt₃: space group P2_1/m, 16 atoms in the primitive cell, 15.65 Å³ per atom, 17.98 g/cm³", "{\"group\": \"P2_1/m\", \"cell\": {\"a\": 4.91, \"b\": 5.567, \"c\": 9.323, \"beta\": 100.59}, \"sites\": [[\"Nb\", \"2e\", 0.1199, 0.25, 0.3769], [\"Nb\", \"2e\", 0.2883, 0.25, 0.8723], [\"Pt\", \"2e\", 0.7079, 0.25, 0.128], [\"Pt\", \"2e\", 0.8912, 0.25, 0.6233], [\"Pt\", \"4f\", 0.2077, -0.0005, 0.1231], [\"Pt\", \"4f\", 0.3821, 0.502, 0.626]]}", "Neighbours: Nb1 has 12 Pt at 2.74 to 2.85 Å [anticuboctahedron]. Nb2 has 12 Pt at 2.74 to 2.85 Å [cuboctahedron]. Pt1 has 8 Pt (2 at 2.78, 4 at 2.82 and 2 at 2.83 Å) and 4 Nb (3 at 2.78 and 1 at 2.85 Å) [cuboctahedron]. Pt2 has 4 Nb (2 at 2.74 and 2 at 2.78 Å) and 8 Pt at 2.78 to 2.87 Å [anticuboctahedron]. Pt3 has 8 Pt at 2.78 to 2.86 Å and 4 Nb (2 at 2.81, 1 at 2.83 and 1 at 2.85 Å) [cuboctahedron]. Pt4 has 8 Pt at 2.76 to 2.87 Å and 4 Nb (1 at 2.80, 2 at 2.81 and 1 at 2.82 Å) [anticuboctahedron]. The shortest Nb–Nb distance is 3.92 Å.", "PET-MAD | r²SCAN | P2_1/m | 15.65 | −0.719 | −53 | 3", "PET-OMATPES | r²SCAN | P2_1/m | 15.76 | −0.695 | −62 | 3", "PET-OMat | PBE | P2_1/m | 15.96 | −0.659 | −64 | 6", "MACE-MPA-0 | PBE | P2_1/m | 16.02 | −0.666 | −61 | 4", "Each potential's energies are on its own scale. It relaxed the elements too, and the listed phases that were likeliest to compete: 3 compounds of other formulas and 2 other structures of this formula. In PET-MAD the energy above these competing phases is −53 meV per atom, which is the height above the mixture. The crystal lies within 5 meV per atom of the lowest other listed structure in that potential, which counts as a tie.", "In each potential, the lowest mixture is 50% NbPt₂ (from the Materials Project, space group Immm) and 50% NbPt₅ (from Alexandria, space group Cmmm), by atoms. In each potential, the formula's lowest other listed structure is NbPt₃ (from the Materials Project, space group Pmmn).", "Relaxing the crystal took 9 steps in PET-MAD, 9 steps in PET-OMATPES (from PET-MAD's result), 9 steps in PET-OMat and 9 steps in MACE-MPA-0."]}, "run_times": {"this_calculation": ["The learned potentials MACE-MPA-0, PET-MAD, PET-OMat and PET-OMATPES, relaxation in each, 10 runs: from 18 s (3 atoms) to 34 s (16 atoms) on 4 vCPUs (AMD EPYC), summing to 4.5 min."]}}